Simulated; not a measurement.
{"formula": "CdZn4Te5", "space_group": "P3m1", "property": "spin–orbit splittings at the band edges", "method": {"name": "r²SCAN with spin–orbit coupling", "program": "dft", "known_error": "In our tests on 11 semiconductors with no atom heavier than tellurium, r²SCAN's split-off energies were typically 5% under the measured ones (in Carrier and Wei, arXiv:cond-mat/0403409), while its gaps are usually too narrow, and its spin splittings have had only one test against measurement (Sakano et al., arXiv:1205.3005)."}, "notes": ["The bands, and so the gap, were made self-consistent with spin–orbit coupling, with no atom moved.", "The remaining notes are on the crystal's structure and ground state.", "The gap in r²SCAN+rVV10 is typically 20 to 30% too narrow, by our tests.", "With spin–orbit coupling a gap in r²SCAN+rVV10 is usually too narrow, so it needn't be nearer the real one than the gap without."], "caution": "The crystal's structure or ground state is in some doubt; see the notes after the results.", "values": {"r²SCAN_gap_without_the_coupling_eV": 1.45, "r²SCAN_gap_with_the_coupling_eV": 1.18, "valence_top_at": "Γ", "conduction_bottom_at": "Γ", "valence_spin_splitting_meV": 0, "valence_spin_splitting_coefficient_α_eV_Å": "under 0.05", "conduction_spin_splitting_meV": 0, "conduction_spin_splitting_coefficient_α_eV_Å": "under 0.05"}, "structure": {"cell": {"a": 4.34, "c": 35.983}, "sites": [["Cd", "1a", 0, 0, 0], ["Cd", "1a", 0, 0, 0.2073], ["Zn", "1a", 0, 0, 0.4069], ["Zn", "1a", 0, 0, 0.602], ["Zn", "1a", 0, 0, 0.7971], ["Zn", "1b", "1/3", "2/3", 0.1017], ["Zn", "1b", "1/3", "2/3", 0.3093], ["Zn", "1b", "1/3", "2/3", 0.5044], ["Zn", "1b", "1/3", "2/3", 0.6995], ["Zn", "1b", "1/3", "2/3", 0.8944], ["Te", "1a", 0, 0, 0.0779], ["Te", "1a", 0, 0, 0.2852], ["Te", "1a", 0, 0, 0.4802], ["Te", "1a", 0, 0, 0.6754], ["Te", "1a", 0, 0, 0.8705], ["Te", "1b", "1/3", "2/3", 0.1748], ["Te", "1b", "1/3", "2/3", 0.3827], ["Te", "1b", "1/3", "2/3", 0.5778], ["Te", "1b", "1/3", "2/3", 0.7729], ["Te", "1b", "1/3", "2/3", 0.9675]], "relaxed_in": "r²SCAN+rVV10", "starting_structure": "a calculated one from the Alexandria database"}, "ground_state": {"method": "r²SCAN+rVV10", "program": "dft", "energy_above_hull_meV_per_atom": 18, "magnetic_order": "none"}, "notes_on_the_results": {"notes": ["Without the coupling, neither edge is a threefold level that lies clear of the other bands, so no split-off energy is given.", "Spins at the valence edge: the band's two branches lie within 1 meV of each other. Near Γ they have no splitting that is linear in k, or one with a coefficient under 0.05 eV Å.", "Spins at the conduction edge: the band's two branches lie within 1 meV of each other. Near Γ they have no splitting that is linear in k, or one with a coefficient under 0.05 eV Å. The fit gives about 0.032, which is too small to be resolved here.", "The remaining notes are on the crystal's structure and ground state.", "The ground state's band edges weren't searched for again with spin–orbit coupling, so its gap with that may be too wide."]}, "run_times": {"this_property": ["r²SCAN single point, 2 runs (20 atoms): 44 s (144 k-points) and 70 s (27 k-points) on 4 vCPUs (Intel Xeon).", "r²SCAN single point with band energies, 2 runs (20 atoms, 27 k-points): 14 s (bands at 6 k-points) and 49 s (bands at 26 k-points) on 4 vCPUs.", "r²SCAN+SOC single point with band energies (20 atoms, 27 k-points, with a search for the band edges over many further k-points): 2.4 min on 16 vCPUs (AMD EPYC).", "Together these used 50 vCPU-minutes."]}}